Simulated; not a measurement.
{"formula": "ZrW2O8", "space_group": "P2_13", "property": "relaxed structure and ground state", "method": {"name": "MS2", "program": "VASP 6.6.1", "in_general": "The crystal is relaxed with density functional theory in VASP, a plane-wave PAW code, using MS2, a meta-GGA functional, with spin. DFT starts from a learned potential's guess (PET-MAD or PET-OMat) where that lies near the starting structure, and from the starting structure too where the guess goes far. A few collinear magnetic orders are tried wherever a moment survives, and the relaxation keeps the starting symmetry unless such an order lowers it. All this is at 0 K, for perfectly ordered crystals, without zero-point energy, spin–orbit coupling, a Hubbard U or long-range dispersion forces. VASP gives the energies, forces and stresses, and our own optimiser moves the atoms and the cell, with the stress corrected for the finite cutoff. In our tests, runs on one structure settled in states up to 0.17 eV per atom apart, and volumes were up to 8% too small."}, "structure": {"cell": {"a": 9.214}, "sites": [["Zr", "4a", 0.2515, 0.2515, 0.2515], ["W", "4a", 0.5921, 0.5921, 0.5921], ["W", "4a", 0.8494, 0.8494, 0.8494], ["O", "4a", 0.4846, 0.4846, 0.4846], ["O", "4a", 0.7404, 0.7404, 0.7404], ["O", "12b", 0.0357, 0.8058, 0.8164], ["O", "12b", 0.0442, 0.3036, 0.1889]], "relaxed_in": "MS2", "starting_structure": "a measured one from the Crystallography Open Database", "before_relaxation": {"space_group": "P2_13", "cell": {"a": 9.155}, "sites": [["Zr", "4a", 0.2515, 0.2515, 0.2515], ["W", "4a", 0.5913, 0.5913, 0.5913], ["W", "4a", 0.8509, 0.8509, 0.8509], ["O", "4a", 0.4833, 0.4833, 0.4833], ["O", "4a", 0.7414, 0.7414, 0.7414], ["O", "12b", 0.0381, 0.8058, 0.82], ["O", "12b", 0.0427, 0.3026, 0.1883]]}}, "values": {"volume_Å3_per_atom": 17.78, "density_g_per_cm3": 4.98, "formation_energy_eV_per_atom": -2.473, "band_gap_eV": 3.95, "least_direct_gap_eV": 4.02, "magnetic_order": "none"}, "measured": ["Measured at an unlisted temperature: a = 9.155 Å (Acta Crystallographica C 51, 2210, 1995; COD 1000396). The relaxed volume is 1.9% larger. In the measured cell, the relaxed fractional coordinates put every atom within 0.04 Å of its measured place."], "notes_on_the_results": {"notes": ["Relaxed ZrW₂O₈: space group P2_13, 44 atoms in the primitive cell, 17.78 Å³ per atom, 4.98 g/cm³", "Neighbours: Zr has 6 O (3 at 2.05 and 3 at 2.12 Å) [ZrO₆ octahedron]. W1 has 5 O (1 at 1.72, 3 at 1.82 and 1 at 2.37 Å). W2 has 4 O (1 at 1.74 and 3 at 1.79 Å) [WO₄ tetrahedron]. O1 has 1 W at 1.72 Å. O2 has 2 W at 1.74 and 2.37 Å (180° apart). O3 and O4 have 1 W at 1.79 to 1.82 Å and 1 Zr at 2.05 to 2.12 Å (W–O–Zr 155 to 173°). The shortest Zr–W distance is 3.78 Å.", "Formation energy: −2.473 eV per atom, from hcp Zr (space group P6_3/mmc), bcc W (space group Im-3m) and O₂ molecules.", "Magnetism: no moments survive from a start with parallel spins.", "Band gap (MS2): 3.95 eV, indirect, from R to a point near k = (0.43, 0, 0). The least direct gap is 4.02 eV, at a point near k = (0.43, 0, 0). Here k is in the reciprocal axes of the conventional cell."]}, "run_times": {"this_calculation": ["The learned potential PET-MAD, first guess at the structure, which DFT may not use (44 atoms): 13 s on 4 vCPUs (Intel Xeon).", "VASP, MS2 single point (44 atoms, 2×2×2 k-mesh, spin-polarised, light settings): 85 min on 4 vCPUs (AMD EPYC).", "VASP, MS2 single point (44 atoms, 32 k-points): 9.2 min on 16 vCPUs (AMD EPYC).", "The learned potential PET-OMat, finite-difference Hessian to precondition DFT's relaxation (44 atoms): 11 s on 4 vCPUs (Intel Xeon).", "VASP, MS2 relaxation (44 atoms, 2×2×2 k-mesh, 5 steps): 43 min on 16 vCPUs (AMD EPYC).", "VASP, MS2 single point with band energies (44 atoms, 3×3×3 k-mesh, bands at 88 k-points): 72 min on 16 vCPUs (AMD EPYC).", "Together these used 39 vCPU-hours."]}}